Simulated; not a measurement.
{"formula": "Sc6SnSi2", "space_group": "Immm", "property": "altermagnetism and spin splitting", "method": {"name": "r²SCAN", "program": "dft", "known_error": "Its classing of a given order agreed with a second analysis for all 137 antiferromagnets in our tests, so it is as sure as the calculated order and structure."}, "notes": ["The values leave out spin–orbit coupling."], "caution": "The crystal's structure or ground state is in some doubt; see the notes after the results.", "structure": {"cell": {"a": 8.783, "b": 8.848, "c": 9.846}, "sites": [["Sc", "8l", 0, 0.2042, 0.2443], ["Sc", "8m", 0.297, 0, 0.3224], ["Sc", "8n", 0.282, 0.191, 0], ["Sn", "2a", 0, 0, 0], ["Sn", "2c", 0.5, 0.5, 0], ["Si", "4g", 0, 0.3599, 0], ["Si", "4j", 0.5, 0, 0.1205]], "relaxed_in": "r²SCAN", "starting_structure": "a calculated one from the Alexandria database"}, "values": {"is_altermagnet": false, "largest_spin_moment_within_a_sphere_μB": 0.37}, "ground_state": {"method": "r²SCAN", "program": "dft", "energy_above_hull_meV_per_atom": 51, "magnetic_order": "antiferromagnetic"}, "notes_on_the_results": {"notes": ["In the calculated order, spins are parallel out to 3.38 Å, and opposed in all of the Sc1–Sc3 pairs at 3.45 Å and in none of the Sc1–Sc1 pairs at 3.61 Å. That leaves out the Sc atoms with smaller moments. An element's sites are numbered as they come in the structure. The real crystal's pattern can be another.", "It isn't an altermagnet, since a translation takes one spin's atoms to the other's, which makes the two spins' bands the same at every k-point. None of the orders that were searched is one.", "The remaining notes are on the crystal's structure and ground state.", "DFT often gives a metal weak moments that the real one lacks, so this one's may not be real."]}}